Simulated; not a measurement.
{"formula": "W6Fe6C", "space_group": "Fd-3m", "property": "surface energy and work function", "of": {"face": "(1 1 1)", "terminations": ["3 Fe, with Fe at 0.76 Å beneath it as cut", "Fe, with 3 W at 0.39 Å beneath it as cut"]}, "method": {"name": "r²SCAN on a slab", "program": "dft", "known_error": "In our r²SCAN tests on four faces of Fe and Ni, work functions were 0.25 to 1.0 eV too low, and Fe's mean surface energy matched measurement; other magnets' are untested."}, "notes": ["The slab was started in the crystal's magnetic order, and no other was tried at the face.", "The surface stress is rough: in our test on one face of a metal, it went from 0.8 to 1.9 N/m with the mesh and the thickness.", "The moments are sizes, for each element's outermost atoms, however deep those lie. Each is within a sphere whose radius is about 0.4 of its atom's shortest bond, so a change in that bond at the face changes the value by that alone.", "The cut breaks 28.5 Fe–Fe (2.37 to 2.54 Å), 28.5 W–Fe (2.77 to 2.78 Å) and 11.4 W–W (2.89 Å) bonds per nm², for the two new faces together.", "The slab's two sides differ, so its energy and stress are their means, and any pair of numbers is in the order of the terminations.", "The slab is bare and stoichiometric. A learned potential (PET-OMat) chose its cut and starting positions, from which r²SCAN relaxed it, with its middle held. A reconstruction may have been missed, and no other thickness was tried.", "The values leave out spin–orbit coupling.", "The remaining notes are on the crystal's structure and ground state.", "r²SCAN puts the magnetic metals Cr, Fe and Co too low in energy beside many of their compounds, so one that has been made can seem unstable, most of all where that element is among its competing phases.", "r²SCAN can give a metal moments that are too large, or that the real one lacks, and can choose the wrong order."], "structure": {"origin_choice": 2, "cell": {"a": 11.018}, "sites": [["W", "48f", 0.4301, 0.125, 0.125], ["Fe", "16c", 0, 0, 0], ["Fe", "32e", 0.2065, 0.2065, 0.2065], ["C", "8b", 0.375, 0.375, 0.375]], "relaxed_in": "r²SCAN", "starting_structure": "a measured one from the Crystallography Open Database", "slab": {"atoms": 52, "thickness_A": 12.7, "surface_cell": {"a": 7.79, "b": 7.79, "gamma": 120.0}}}, "values": {"mean_surface_energy_J_per_m2": 3.19, "work_function_eV": [3.86, 4.47], "mean_tensile_surface_stress_averaged_over_directions_N_per_m": 3.8, "outer_atoms_move_out_from_slab_middle_A": [{"Fe": 0.09}, {"Fe": 0.0}], "moment_within_spheres_of_topmost_atoms_μB": [{"Fe": 2.99}, {"Fe": 2.88}], "their_moment_within_spheres_in_the_crystal_μB": [{"Fe": 2.32}, {"Fe": 2.59}]}, "ground_state": {"method": "r²SCAN", "program": "dft", "energy_above_hull_meV_per_atom": 76, "magnetic_order": "ferromagnetic"}, "notes_on_the_results": {"notes": ["Another cut of this face gives 3.36 J/m², as the mean of its two sides."]}, "run_times": {"this_property": ["The learned potential PET-OMat, first guess at the structure, which DFT may not use (26 atoms): 7 s on 4 vCPUs (Intel Xeon).", "The learned potential PET-OMat, screening and relaxations of candidate slabs, 3 runs (at most 96 atoms): from 35 s (1 face) to 66 s (3 faces) on 16 vCPUs, summing to 2.6 min.", "r²SCAN relaxation in a fixed cell, 6 runs (spin-polarised, cell with vacuum): from 1.7 min (52 atoms, 25 k-points, 7 steps) to 6.5 min (78 atoms, 20 k-points, 7 steps) on 16 vCPUs, summing to 23 min.", "r²SCAN single point, 9 runs (spin-polarised): from 81 s (26 atoms, 539 k-points) to 5.5 min (26 atoms, 595 k-points) on 16 vCPUs, summing to 26 min.", "Together these used 14 vCPU-hours.", "These runs were for 6 cuts of its faces together."]}}